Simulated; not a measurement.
{"formula": "Pd5Al3", "space_group": "Pbam", "property": "lattice thermal conductivity", "of": {"temperature_K": 300}, "method": {"name": "the phonons' Boltzmann equation with three-phonon, four-phonon and isotope scattering but none by electrons, and wave-like tunnelling between branches, on forces from r²SCAN", "program": "The DFT code, phono3py 4.13 and FourPhonon 1.3, with our own scripts for the force constants", "known_error": "In our test on six metals, against the lattice's part in published calculations that have the electrons' scattering, three came within 15% and three were about 2 to 4 times too high, and four carbides and nitrides that we checked for their high values were 4 to 9 times too high."}, "notes": ["The conductivity is a mean over directions, for the perfect lattice as it is at 0 K, whether or not that survives to this temperature.", "The force constants were fitted to the forces in 86 randomly displaced supercells, without the long-range forces of Born charges, which need a gap.", "In r²SCAN the crystal has no gap, or one of under 0.1 eV. Heat that electrons carry, which is most of a good metal's, is left out, and so is their scattering of phonons. In our test, InAs, InSb and black phosphorus, whose calculated gaps are under 0.1 eV, came within 13% of their measured conductivities. Cu, TiC and θ-TaN came within 15% of the lattice's part in published calculations that have that scattering, but W was 4 times as high. Al was about 2 to 3.5 times as high as published even without it. TiN, HfN, TaC and NbC, which were checked for their high values, were 4 to 9 times as high as published lattice parts.", "The strongest bonds set the cubic forces' share, which says little of a loosely held atom.", "The carriers' medians are weighted by the heat that each mode carries, and that of the free path needn't be the product of the other two. These medians follow whichever modes still carry the heat, so more scattering can raise them.", "Branches are counted from the lowest at each wavevector.", "The phonons' mesh has 495 wavevectors, and a listed mode's share of the heat is that of all its equivalent wavevectors together. The modes nearest Γ also stand for the longer waves that the mesh misses, so their shares, and those of the lowest frequencies, depend on the mesh.", "Tunnelling between branches is in the conductivity, and is left out of the shares of the heat and of the medians. Tunnelling isn't calculated again for any figure in grains, with one isotope or without four-phonon scattering.", "The grains' walls are taken to scatter every phonon.", "The heat capacity and the diffusivity too are the vibrations' alone.", "The supercells' electrons are smeared by 0.2 eV, which weakens any anomaly that comes from the Fermi surface.", "Wavevectors q are in the reciprocal axes of the conventional cell."], "caution": "The crystal's structure or ground state is in some doubt; see the notes after the results.", "values": {"conductivity_W_per_m_K": 2.9, "conductivity_by_axis_W_per_m_K": {"a": 3.2, "b": 2.6, "c": 3.0}, "isotopically_pure_conductivity_W_per_m_K": 3.0, "conductivity_in_100_nm_grains_W_per_m_K": 2.4, "lattice_thermal_diffusivity_mm2_per_s": 1.1, "isochoric_heat_capacity_MJ_per_m3_K": 2.7, "heat_carriers": {"median_free_path_nm": 11, "median_speed_km_per_s": 2.2, "median_lifetime_ps": 4.8, "percent_of_heat_capacity_that_carries_half_the_heat": 1.5}, "frequency_below_which_heat_is_carried_cm-1": {"50%": 64, "90%": 140}, "percent_of_heat_by_frequency_cm-1": {"0 to 40": 25, "40 to 60": 19, "60 to 80": 19, "80 to 100": 15, "100 to 120": 6, "120 to 140": 6, "140 to 160": 4, "160 to 180": 3, "over 180": 3}, "percent_of_heat_by_branch": {"1": 17, "2": 15, "3": 16, "4": 7, "5": 7, "6": 4, "7 to 48": 34}, "modes_that_carry_the_most_heat": [{"branch": 5, "at": "q = (1/9, 1/5, 1/11)", "equivalent_wavevectors": 8, "frequency_cm-1": 62, "speed_km_per_s": 4.7, "lifetime_ps": 9.0, "percent_of_heat": 3.1}, {"branch": 3, "at": "q = (1/9, 1/5, 0)", "equivalent_wavevectors": 4, "frequency_cm-1": 45, "speed_km_per_s": 4.5, "lifetime_ps": 17, "percent_of_heat": 2.9}, {"branch": 3, "at": "q = (1/9, 0, 0)", "equivalent_wavevectors": 2, "frequency_cm-1": 37, "speed_km_per_s": 5.1, "lifetime_ps": 20, "percent_of_heat": 2.7}, {"branch": 3, "at": "q = (0, 0, 1/11)", "equivalent_wavevectors": 2, "frequency_cm-1": 37, "speed_km_per_s": 4.6, "lifetime_ps": 22, "percent_of_heat": 2.6}, {"branch": 3, "at": "q = (0, 1/5, 0)", "equivalent_wavevectors": 2, "frequency_cm-1": 33, "speed_km_per_s": 4.7, "lifetime_ps": 20, "percent_of_heat": 1.9}, {"branch": 4, "at": "q = (0, 1/5, 1/11)", "equivalent_wavevectors": 4, "frequency_cm-1": 53, "speed_km_per_s": 5.0, "lifetime_ps": 8.2, "percent_of_heat": 1.8}, {"branch": 7, "at": "q = (1/9, 2/5, 1/11)", "equivalent_wavevectors": 8, "frequency_cm-1": 81, "speed_km_per_s": 4.0, "lifetime_ps": 6.7, "percent_of_heat": 1.4}, {"branch": 2, "at": "q = (1/9, 1/5, 0)", "equivalent_wavevectors": 4, "frequency_cm-1": 28, "speed_km_per_s": 2.9, "lifetime_ps": 19, "percent_of_heat": 1.4}], "heat_capacity_weighted_anharmonic_linewidth_percent_of_frequency": 2.4, "cubic_forces_at_classical_thermal_displacements_percent_of_harmonic": 19, "four_phonon_percent_of_heat_carrying_phonons_scattering": 11, "tunnelling_percent_of_conductivity": 9}, "structure": {"cell": {"a": 5.376, "b": 10.511, "c": 4.045}, "sites": [["Pd", "2a", 0, 0, 0], ["Pd", "4g", 0.0959, 0.2673, 0], ["Pd", "4h", 0.1869, 0.6061, 0.5], ["Al", "2c", 0, 0.5, 0], ["Al", "4h", 0.1641, 0.8581, 0.5]], "relaxed_in": "r²SCAN", "starting_structure": "a calculated one from the Materials Project"}, "ground_state": {"method": "r²SCAN", "program": "dft", "energy_above_hull_meV_per_atom": 0, "magnetic_order": "none"}, "notes_on_the_results": {"notes": ["The conductivity would be 14% higher without four-phonon scattering, and 1% lower in the relaxation-time approximation.", "Our own correction for the longest sound waves, which phono3py's mesh samples poorly, gives 10% of the conductivity.", "A separate calculation of its harmonic spectrum, by frozen waves, found no imaginary mode at its own wavevectors.", "The remaining notes are on the crystal's structure and ground state.", "Learned potentials relaxed some other structures of this formula and put them higher, and DFT didn't calculate them, so one may still be lower."]}, "run_times": {"this_property": ["Drawing of randomly displaced supercells: 2 s on 4 vCPUs (AMD EPYC).", "r²SCAN single point, 90 runs: from 27 s (64 atoms, 24 k-points) to 3.8 min (80 atoms, 3×3×3 k-mesh) on 16 vCPUs, summing to 94 min.", "phono3py and FourPhonon, phonon Boltzmann transport with three-phonon scattering and randomly sampled four-phonon processes, after a fit of force constants to given forces (16 atoms, 495 three-phonon q-points): 3.6 min on 16 vCPUs (AMD EPYC).", "Together these used 26 vCPU-hours."]}}